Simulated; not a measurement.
{"formula": "Sr2LaIrO6", "space_group": "C2/m", "property": "relaxed structure and formation energy", "method": {"name": "r²SCAN", "program": "our DFT code", "known_error": "On oxides and halides in our tests, it missed measured formation enthalpies by 0.07 eV per atom and volumes by 1% on average. Its competing phases and elements may have used any of our builds. Put on one zero, their energies agreed within 0.13 meV per atom in nine of ten, but about one magnetic run in fifty ended in another state."}, "notes": ["A learned potential took the relaxation's first steps, and DFT finished it. No distortion of lower symmetry was looked for, except any that an order of spins or orbitals brings, so the crystal may be unstable against one.", "The values with spin–orbit coupling rest on a further run, with no atom moved and the spins started along c. All the others leave it out. In our tests on six compounds, our DFT code and VASP differed by 0.01 eV per atom on average in the coupling's effect on the formation energy.", "The hull is built from a list of measured and predicted phases of these elements, in the same method. Most of those were relaxed by a learned potential and then loosely by DFT, which in a few left the potential's cell as it was.", "In our tests the cohesive energies of 22 transition metals missed by 0.4 eV per atom on average, and a compound carries its elements' errors in proportion.", "A label such as O1 counts that element's sites, in the structure's order.", "Through its 9 O, Sr shares faces with 1 Sr, 1 La and 2 Ir, edges with 4 Sr, 3 La and 1 Ir, and corners with 6 Sr and 1 Ir. Through its 6 O, La shares faces with 2 Sr, edges with 6 Sr, and corners with 6 Ir. Through its 6 O, Ir shares faces with 4 Sr, edges with 2 Sr, and corners with 2 Sr and 6 La.", "The formation energy is relative to fcc Sr (ferromagnetic in r²SCAN, unlike the real metal; the moments lower that metal by about 8 meV per Sr atom), double hcp La, fcc Ir and O₂ molecules.", "Its gap is called direct or indirect in the zone of the magnetic cell, which is twice as large as the crystal's primitive cell and folds its bands.", "Its two gaps alone don't show whether spin–orbit coupling has inverted the bands.", "The magnetic orders were compared without spin–orbit coupling, which is strong on Ir, and can change which is lowest.", "r²SCAN can choose the wrong magnetic order, or give one to a crystal that really has none."], "caution": "Some of these results are doubtful; see the notes after them.", "structure": {"cell": {"a": 10.065, "b": 5.94, "c": 6.009, "beta": 124.29}, "sites": [["Sr", "4i", 0.2428, 0, 0.7204], ["La", "2a", 0, 0, 0], ["Ir", "2d", 0, 0.5, 0.5], ["O", "4i", 0.2826, 0, 0.1847], ["O", "8j", 0.0573, 0.265, 0.3303]], "relaxed_in": "r²SCAN", "before_relaxation": {"source": "a guess, made by putting other elements into a structure that a learned potential had relaxed, and scaling its cell", "space_group": "C2/m", "cell": {"a": 10.28, "b": 5.975, "c": 6.06, "beta": 124.83}, "sites": [["Sr", "4i", 0.2464, 0, 0.7308], ["La", "2a", 0, 0, 0], ["Ir", "2d", 0, 0.5, 0.5], ["O", "4i", 0.2719, 0, 0.181], ["O", "8j", 0.0512, 0.2647, 0.3224]]}}, "values": {"formation_energy_eV_per_atom": -2.499, "energy_above_hull_meV_per_atom": 41, "cohesive_energy_eV_per_atom": 5.67, "band_gap_eV": 0.19, "gap_is_direct": false, "least_direct_gap_eV": 0.22, "density_g_per_cm3": 6.74, "volume_Å3_per_atom": 14.84, "magnetic_order": "antiferromagnetic", "kind_of_order_is_decided_in_this_method": true, "net_moment_μB_per_formula_unit": 0.0, "formation_energy_with_spin_orbit_eV_per_atom": -2.517, "band_gap_with_spin_orbit_eV": 0.29, "dimensions_of_bonding": 3, "is_polar": false, "nearest_neighbours_Å": {"Ir–O": 1.93, "La–O": 2.34, "Sr–O": 2.55}, "neighbours": {"Sr": "9 O (5 at 2.55 to 2.60 and 4 at 3.06 to 3.26 Å) [3 more O at 3.46 to 3.51 Å]", "La": "6 O (4 at 2.34 and 2 at 2.40 Å) [LaO₆ octahedron, angles 85 to 95°]", "Ir": "6 O (2 at 1.93 and 4 at 2.00 Å) [IrO₆ octahedron]", "O1": "1 Ir at 1.93 Å, 1 La at 2.40 Å and 3 Sr (1 at 2.59 and 2 at 3.06 Å)", "O2": "1 Ir at 2.00 Å, 1 La at 2.34 Å and 3 Sr (1 at 2.55, 1 at 2.60 and 1 at 3.26 Å)"}, "shortest_distances_of_other_pairs_Å": {"Sr–Ir": 3.51, "Sr–La": 3.58}, "lowest_mixture_of_other_formulas": [{"formula": "Sr3IrO6", "space_group": "P1", "share_of_atoms": 0.4, "formation_energy_eV_per_atom": -2.306, "structure_is_by_analogy": true}, {"formula": "La5Ir2O12", "space_group": "C2/m", "share_of_atoms": 0.38, "formation_energy_eV_per_atom": -2.809, "structure_is_from": "Alexandria"}, {"formula": "Sr4IrO6", "space_group": "R-3c", "share_of_atoms": 0.22, "formation_energy_eV_per_atom": -2.502, "structure_is_from": "the Materials Project"}], "energy_above_that_mixture_meV_per_atom": 41}, "notes_on_the_results": {"notes": ["Another structure of this formula, one built by analogy with a form of Sr₂CeIrO₆, in space group P2_1/c, lies 7 meV per atom below the crystal. That structure has a formation energy of −2.506 eV per atom and 14.7 Å³ per atom, and is listed with 20 atoms in its primitive cell. On its own mesh of k-points, that structure's gap is zero in r²SCAN (a full calculation may find another magnetic order, and a gap that differs by about 1 eV).", "Without a U, the gap in r²SCAN of a compound with moments on an open d shell can be several times too narrow.", "By the formula's charges, its Ir has four 5d electrons, and in an octahedron spin–orbit coupling usually leaves such an ion with no moment (J = 0). So the real crystal may well have no moments on Ir, and no order of them. In our tests K₂OsBr₆ and Ba₂YIrO₆ kept their moments even with the coupling, though both are really non-magnetic (Warzanowski et al., doi:10.1103/PhysRevB.108.125120, 2023; and Hammerath et al., arXiv:1707.06027, 2017)."]}, "run_times": {"relaxation_and_ground_state": ["The learned potential PET-MAD, first guess at the structure, which DFT may not use (10 atoms): 32 s on 4 vCPUs (AMD EPYC).", "Our DFT code, r²SCAN single point, 5 runs (10 atoms): from 12 s (192 k-points, light settings) to 18 s (192 k-points, spin-polarised, light settings) on 4 vCPUs (AMD EPYC), summing to 79 s.", "Our DFT code, r²SCAN single point, 8 runs (spin-polarised): from 7 s (10 atoms, 6×6×6 k-mesh, light settings) to 17 s (20 atoms, 96 k-points, light settings) on 16 vCPUs (AMD EPYC), summing to 1.7 min.", "Our DFT code, r²SCAN relaxation, 2 runs (spin-polarised, 7 steps): 15 s (20 atoms, 75 k-points) and 27 s (10 atoms, 294 k-points) on 16 vCPUs (AMD EPYC).", "Our DFT code, r²SCAN single point with band energies, 4 runs (20 atoms, spin-polarised): from 11 s (36 k-points, bands at 13 k-points) to 52 s (140 k-points, bands at 150 k-points) on 16 vCPUs (AMD EPYC), summing to 96 s.", "Our DFT code, r²SCAN+SOC single point with band energies, 2 runs (20 atoms, 36 k-points): 19 s (with a search for the band edges over many further k-points) and 26 s (bands at 13 k-points) on 16 vCPUs (AMD EPYC).", "Together these used 83 vCPU-minutes."]}}